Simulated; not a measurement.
{"formula": "ThRh3", "space_group": "Pm-3m", "property": "relaxed structure and ground state", "method": {"name": "BLYP", "program": "dft", "in_general": "The crystal is relaxed with density functional theory in a plane-wave PAW code, using BLYP, a GGA functional, with spin. DFT starts from a learned potential's guess (PET-MAD or PET-OMat) where that lies near the starting structure, and from the starting structure too where the guess goes far. A few collinear magnetic orders are tried wherever a moment survives, and the relaxation keeps the starting symmetry unless such an order lowers it. All this is at 0 K, for perfectly ordered crystals, without zero-point energy, spin–orbit coupling, a Hubbard U or long-range dispersion forces."}, "notes": ["Thorium has no stable isotope, so this crystal is radioactive."], "structure": {"cell": {"a": 4.212}, "sites": [["Th", "1a", 0, 0, 0], ["Rh", "3c", 0, 0.5, 0.5]], "relaxed_in": "BLYP", "starting_structure": "a measured one from the Crystallography Open Database", "before_relaxation": {"space_group": "Pm-3m", "cell": {"a": 4.146}, "sites": [["Th", "1a", 0, 0, 0], ["Rh", "3c", 0, 0.5, 0.5]]}}, "values": {"volume_Å3_per_atom": 18.68, "density_g_per_cm3": 12.02, "formation_energy_eV_per_atom": -0.766, "band_gap_eV": 0.0, "magnetic_order": "none"}, "measured": ["Measured at an unlisted temperature: a = 4.146 Å (Murabayashi and Kleykamp, Journal of the Less-Common Metals 39, 235, 1975; COD 1522560). The relaxed volume is 4.8% larger."], "notes_on_the_results": {"notes": ["Relaxed ThRh₃: space group Pm-3m, 4 atoms in the primitive cell, 18.68 Å³ per atom, 12.02 g/cm³", "Neighbours: Th has 12 Rh at 2.98 Å [cuboctahedron]. Rh has 4 Th at 2.98 Å and 8 Rh at 2.98 Å [cuboctahedron].", "Formation energy: −0.766 eV per atom, from fcc Th (space group Fm-3m) and fcc Rh (space group Fm-3m).", "Magnetism: no moments. No lower state came from starting with parallel or opposed spins.", "Band gap (BLYP): none, so it is a metal. The density of states at the Fermi level, averaged over about 0.1 eV, is 0.95 per eV per atom."]}, "run_times": {"this_calculation": ["BLYP single point, 10 runs: from 4 s (4 atoms, 128 k-points, spin-polarised) to 14 s (8 atoms, 216 k-points, spin-polarised, light settings) on 4 vCPUs (AMD EPYC), summing to 74 s.", "BLYP relaxation, 2 runs (4 atoms, 5 steps): 5 s (9×9×9 k-mesh) and 18 s (2,916 k-points) on 4 vCPUs (AMD EPYC).", "BLYP single point with band energies (4 atoms, 686 k-points, bands at 118 k-points): 5 s on 4 vCPUs (AMD EPYC).", "Together these used 6.8 vCPU-minutes."]}}